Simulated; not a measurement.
{"formula": "YMo2Fe10", "space_group": "Immm", "property": "magnetocrystalline anisotropy and orbital moments", "method": {"name": "r²SCAN with spin–orbit coupling, in the projected form, by second variation, summed by tetrahedra, without the spins' canting", "program": "dft", "known_error": "On 20 ferromagnetic metals in our tests, given their measured structures and orders, it had the measured easy direction for 16 and the anisotropy constant within a factor of two for 10, but another order can reverse its sign. r²SCAN has no unique form for spins that can tilt. On 60 random magnets with small cells, in the DFT code but with smearing, older PAW data and coarser k-meshes, the spin–orbit part in its multicollinear form, which we trust less, differed from the projected form's by a median of 21%, and had the other sign for 6."}, "notes": ["The anisotropy is for 0 K, and includes the dipolar energy. We haven't tested the orbital moments against measurements.", "An element's sites are numbered as they come in the structure.", "The remaining notes are on the crystal's structure and ground state.", "r²SCAN puts the magnetic metals Cr, Fe and Co too low in energy beside many of their compounds, so one that has been made can seem unstable, most of all where that element is among its competing phases.", "r²SCAN can give a metal moments that are too large, or that the real one lacks, and can choose the wrong order."], "caution": "Some of these results are doubtful; see the notes after them.", "structure": {"cell": {"a": 4.84, "b": 8.531, "c": 8.597}, "sites": [["Y", "2a", 0, 0, 0], ["Mo", "4i", 0, 0, 0.3631], ["Fe", "4g", 0, 0.355, 0], ["Fe", "4h", 0, 0.2963, 0.5], ["Fe", "4j", 0.5, 0, 0.23], ["Fe", "8k", 0.25, 0.25, 0.25]], "relaxed_in": "r²SCAN", "starting_structure": "a calculated one from the Materials Project"}, "values": {"anisotropy_constant_MJ_per_m3": 0.014, "anisotropy_energy_meV_per_magnetic_atom": 0.0015, "easy_axis": "b", "hard_axis": "a", "direction_is_clear_of_the_k_point_error": false, "spin_magnetisation_T": 1.52, "orbital_moments_μB": {"spins along b": {"Y": -0.006, "Mo": 0.008, "Fe1": 0.047, "Fe2": 0.049, "Fe3": 0.05, "Fe4": 0.042}, "spins along c": {"Y": -0.003, "Mo": -0.004, "Fe1": 0.057, "Fe2": 0.051, "Fe3": 0.05, "Fe4": 0.044}}}, "measured": ["Measured on YFe10Mo2 (alloy, I4/mmm): saturation moment per atom 0.9692 μB (5 K, magnetometry).", "Measured on YFe10Mo2 (ThMn12 type, I4/mmm): saturation moment per atom 1 μB (4.2 K)."], "ground_state": {"method": "r²SCAN", "program": "dft", "energy_above_hull_meV_per_atom": 65, "magnetic_order": "ferromagnetic"}, "notes_on_the_results": {"notes": ["Spin–orbit coupling is added to the collinear state by second variation. In r²SCAN the spin moments within atomic spheres are Y −0.32, Mo −0.42, Fe1 2.95, Fe2 2.86, Fe3 2.60, Fe4 2.50 μB. The magnetic atoms are taken to be those of Fe1, Fe2, Fe3 and Fe4.", "The easiest direction comes out as b. Spins along c cost 0.0015 meV per magnetic atom more, and along a, the hardest, 0.0210. The barrier between the first two is K = 0.0139 MJ/m³, to within about 0.0277 from the k-points and how they are summed. K is too near its error, so which direction is easier isn't settled.", "In meV per magnetic atom, the energy along c less that along b is made of +0.040 from spin–orbit coupling in second variation with smearing, −0.006 from removing the smearing and −0.033 from the dipolar fields between the atoms (without a sample's shape). Half the change in each element's spin–orbit energy is Y −0.006, Mo +0.063, Fe −0.016. That splits what two elements cause together equally between them, and would add up to the first part if second order were exact.", "Orbital moments are means over a site's atoms, projected on orthogonalised (Löwdin) atomic orbitals, in second variation, and positive where parallel to the atom's spin.", "The anisotropy field 2|K|/M would be 0.0229 T and the hardness 0.09, but no field, magnetic hardness or energy product is given as a value, since K's sign isn't settled.", "The dipolar part is summed over the spin density of the run without spin–orbit coupling. It leaves out each atom's field on itself, taking an atom to be all the points that lie nearest to it. With touching spheres as the atoms, it would be −0.0327 meV per magnetic atom, in place of −0.0325.", "In its projected form, r²SCAN sees the spin density only along the direction that is being tested, so a tilt of the spins away from that direction has no exchange field. Symmetry lets the spins cant when they lie along some of these directions. The projected form leaves out the energy of that canting, which can exceed the whole anisotropy, and reverse its sign.", "The finest k-mesh has 2,592 points. The directions' energies are summed on it by tetrahedra, which have no smearing but converge more slowly with the k-mesh. The density, the spin and orbital moments and the elements' shares have a Gaussian smearing of 0.1 eV. The PAW data and the cutoff, of 561 eV, are the defaults of the DFT code."]}, "run_times": {"this_property": ["r²SCAN single point (13 atoms, 324 k-points, spin-polarised): 24 s on 8 vCPUs (Intel Xeon).", "NumPy and SciPy, dipolar sum over the spin density: 5 s on 8 vCPUs (Intel Xeon).", "r²SCAN single point with force-theorem magnetic anisotropy, continued from the converged state (13 atoms, 324 k-points, 2,592-point k-mesh for the non-self-consistent bands, spin-polarised): 4.5 min on 8 vCPUs (Intel Xeon).", "Together these used 40 vCPU-minutes."]}}